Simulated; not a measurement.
{"material": "amorphous SiO₂/largely crystalline HfO₂ with an oxide layer of 75% Nb and 25% Mo", "family": "dipole layers between amorphous silica and largely crystalline hafnia", "design": {"dopant": "Mo", "codopant": "Nb", "share": 75}, "added_cations_1e14_per_cm2": {"Mo": 1.81, "Nb": 5.44}, "method": "Learned potentials made this structure. NEP89 quenched the two films, and PET-MAD relaxed them, and then, with every mass set to 25 u, melted the middle of the stack at 5000 K, held it at 3200 K for 4.5 ps, cooled it to 1400 K in 9 ps and then to 100 K, and relaxed it. r²SCAN at 500 eV (PAW, Γ point, dipole correction) then relaxed it for up to 12 steps, towards 0.12 eV/Å. Atoms tagged 0 stayed where the potentials put them, and those tagged 2 moved as one body. The undoped stacks' and crystalline oxides' values were calculated beforehand in the DFT code, with the same PAW files. A threshold shift is the vacuum step of a blank, which is the same stack with a layer of HfO₂, less this stack's.", "check_against_measurements": "This method missed its check: for six elements, differences between mean shifts were 0.32 V off, where 0.25 was allowed and predicting no change gives 0.44. That supports a large change's direction, and not its size. The other quantities are unchecked. No measured shift was compared for Mo. No measured shift was compared for Nb.", "limits": "There is no silicon channel, gate metal or fixed charge, and the layer was put at the interface by hand. The potentials have no explicit long-range electrostatics. PET-MAD's energies favour large dipoles more than r²SCAN's do, so it probably exaggerates differences between layers. The slab's free faces can set its gap. The melt's height is fixed by an assumed volume for each oxide, which the added thickness mostly repeats.", "note": "This is one small glass. Its step scatters from glass to glass by 0.6 to 1.2 V, depending on the layer, so only the mean of many is a prediction. A state's shares are as the DFT code divides it among the atoms, and another division would give other shares.", "zero_of_the_shifts": "The blank only adds HfO₂ to HfO₂, which should shift nothing, yet its vacuum step lies 0.26 ± 0.05 V from that of the stack with no layer, for an unknown cause. So the zero of these shifts is unsure by about that much, and those from the blank were mostly more negative than the measured ones. This layer's mean shift is negative from the blank and positive from the stack with no layer, so the calculation doesn't show which way it moves a threshold.", "threshold_shift_of_all_cells_V": {"mean": -0.178, "standard_error": 0.065, "cells": 124, "mean_from_the_stack_with_no_layer": 0.084}, "r2SCAN": {"vacuum_step_hafnia_less_silica_eV": -2.538, "slab_gap_eV": 3.124, "highest_filled_state_shares": {"O": 0.95, "Si": 0.02, "Hf": 0.02, "Nb": 0.0, "Mo": 0.01}, "lowest_empty_state_shares": {"O": 0.31, "Si": 0.0, "Hf": 0.05, "Nb": 0.63, "Mo": 0.0}, "threshold_shift_V": 0.894, "largest_force_left_eV_per_angstrom": 0.099, "dopants": {"Mo": {"effective_coordination_number": 3.99, "oxygen_bond_angstrom": 1.786, "share_of_its_oxygens_on_Si": 0.0, "share_of_its_oxygens_on_Hf": 0.78}, "Nb": {"effective_coordination_number": 4.77, "oxygen_bond_angstrom": 1.942, "share_of_its_oxygens_on_Si": 0.0, "share_of_its_oxygens_on_Hf": 0.92}}, "Si_O_Si_bridges": 47, "oxygens_on_one_Si": 2, "O_O_bonds": 0}, "structure_from_the_learned_potentials": {"cell_angstrom": [10.5, 10.5, 30.0], "elements": "O Si Si O O Si Si O O Si O O Si O O O O O Si O O O O O O O O O Si O O Si O O O Si Si O O O Si O O O Si O O Si O O Si Si Si O Si O O O O Si O O Si Si Si O Si Si O O O O O O Hf O Hf Hf O O O O Hf Hf O Hf O O O O O O Hf Hf O O Hf Hf O O Hf O O Hf Hf O O O O Hf Hf O O Hf O O Hf O O O O O Hf O O Hf O Hf O Hf O O O O Hf O O O Hf O O O O Hf O O O O O Nb O Nb O Mo O Nb O O O O O O Mo O O Nb O Nb Nb O O O O", "tags": "01110100000101101000111101010101000000001111011110100011100101011101100111221122212122111222121122112212222111121121112212121211122222121122112111111111111111111111111111111", "positions_angstrom": [[0.079, 10.281, 7.641], [6.523, 3.145, 11.661], [7.112, 5.829, 10.792], [1.114, 3.62, 9.778], [1.404, 2.57, 7.438], [7.095, 3.622, 8.998], [5.028, 10.358, 7.006], [2.867, 2.865, 5.327], [10.083, 4.404, 7.661], [9.795, 4.608, 6.05], [2.537, 8.238, 8.41], [7.694, 1.969, 11.733], [1.362, 2.436, 5.816], [9.248, 9.3, 11.764], [3.933, 0.072, 10.936], [9.0, 10.304, 5.482], [8.011, 7.18, 10.829], [5.268, 10.115, 8.585], [1.043, 3.939, 8.237], [8.203, 4.44, 5.698], [8.584, 9.214, 9.22], [8.555, 3.139, 9.538], [10.177, 2.804, 11.749], [0.639, 8.982, 9.992], [4.459, 1.349, 6.702], [1.413, 10.27, 12.055], [0.972, 0.906, 5.426], [4.49, 8.14, 10.114], [0.024, 10.211, 6.004], [1.307, 4.824, 12.093], [4.045, 9.175, 6.473], [2.796, 0.669, 11.997], [6.815, 3.069, 7.482], [0.403, 8.743, 5.483], [2.076, 5.134, 7.842], [9.358, 0.05, 8.694], [3.682, 5.298, 8.064], [0.218, 3.483, 5.289], [10.279, 6.094, 5.6], [7.656, 1.917, 5.363], [4.31, 6.664, 10.726], [7.29, 0.962, 20.707], [5.687, 6.264, 11.409], [2.339, 2.283, 11.654], [0.621, 7.326, 6.223], [7.067, 5.257, 9.236], [5.294, 3.092, 12.68], [5.066, 9.649, 10.148], [6.564, 9.519, 10.864], [2.228, 7.192, 6.012], [0.375, 9.09, 11.597], [4.264, 2.882, 6.173], [7.805, 0.562, 6.227], [8.265, 0.832, 7.772], [9.005, 2.199, 10.786], [6.011, 3.048, 10.082], [8.903, 5.309, 16.105], [6.435, 10.212, 6.223], [4.238, 3.925, 7.431], [1.563, 6.388, 11.621], [4.31, 6.599, 7.311], [3.976, 5.511, 9.629], [3.308, 7.849, 7.021], [1.145, 3.356, 11.349], [1.134, 7.773, 9.056], [9.693, 0.933, 10.014], [7.058, 3.302, 5.911], [8.055, 8.815, 10.708], [3.141, 6.651, 11.831], [5.545, 3.432, 5.294], [0.199, 7.421, 7.807], [9.169, 7.611, 17.301], [8.5, 2.462, 18.639], [9.757, 9.118, 19.219], [4.322, 3.724, 23.185], [0.44, 3.727, 24.66], [8.463, 7.383, 19.307], [0.008, 4.099, 14.812], [5.737, 5.479, 22.702], [3.208, 5.474, 22.897], [2.882, 0.223, 24.708], [2.708, 7.488, 14.58], [6.985, 1.973, 24.286], [0.625, 5.351, 20.514], [8.459, 5.474, 22.898], [6.986, 8.973, 24.286], [7.094, 8.77, 19.232], [4.575, 3.774, 21.053], [4.63, 5.508, 19.261], [8.131, 7.223, 24.709], [5.691, 3.727, 24.657], [5.735, 1.977, 22.7], [3.183, 7.053, 19.206], [1.737, 8.972, 24.287], [2.468, 3.044, 17.491], [9.737, 3.618, 21.11], [1.736, 5.473, 24.288], [4.323, 7.224, 23.187], [1.726, 0.196, 17.687], [1.901, 3.693, 20.791], [1.736, 1.973, 24.286], [0.44, 0.227, 24.659], [2.024, 5.37, 18.967], [9.574, 3.724, 23.186], [9.572, 7.226, 23.186], [0.44, 7.229, 24.662], [0.486, 1.978, 22.702], [9.947, 0.654, 21.031], [4.694, 0.127, 21.098], [0.146, 9.118, 17.378], [5.716, 8.85, 20.579], [3.209, 8.973, 22.898], [0.221, 8.317, 15.503], [3.689, 2.873, 13.931], [8.132, 0.223, 24.708], [4.484, 7.279, 21.008], [3.352, 3.873, 19.229], [4.232, 8.864, 19.039], [2.881, 7.221, 24.71], [3.208, 1.976, 22.896], [5.5, 0.666, 18.807], [8.458, 8.975, 22.897], [8.474, 4.452, 17.834], [2.882, 3.723, 24.711], [7.026, 6.9, 20.912], [9.572, 0.225, 23.184], [4.024, 0.552, 16.971], [5.542, 1.965, 20.461], [2.016, 10.32, 20.39], [4.321, 0.225, 23.185], [5.69, 0.228, 24.658], [0.487, 5.479, 22.703], [8.458, 1.975, 22.896], [5.69, 7.227, 24.661], [0.727, 8.751, 20.527], [0.487, 8.977, 22.702], [6.999, 0.682, 16.22], [7.188, 5.643, 18.769], [6.987, 5.473, 24.287], [5.737, 8.977, 22.703], [3.307, 1.821, 19.773], [8.082, 7.818, 14.66], [8.132, 3.723, 24.71], [1.43, 1.707, 20.883], [1.64, 3.101, 14.422], [0.76, 7.645, 12.273], [1.82, 7.078, 20.804], [1.198, 5.441, 15.895], [10.123, 3.165, 16.707], [3.592, 0.106, 18.735], [4.749, 2.526, 15.556], [1.01, 1.959, 17.44], [9.068, 2.492, 14.488], [9.408, 7.037, 15.314], [3.554, 6.714, 17.142], [8.532, 1.775, 16.063], [9.977, 5.903, 13.979], [9.76, 7.203, 21.0], [3.75, 4.898, 14.669], [1.565, 8.254, 18.556], [5.219, 3.051, 18.477], [9.771, 5.428, 19.033], [2.847, 6.144, 15.583], [7.281, 3.14, 16.632], [3.45, 0.937, 13.43], [8.725, 2.08, 20.412], [0.456, 2.115, 19.168], [6.102, 5.311, 20.51], [5.578, 1.807, 17.016], [7.049, 3.603, 20.627], [9.943, 0.558, 16.707], [1.22, 6.476, 10.032], [7.456, 4.539, 11.737]]}, "structure_after_r2SCAN": {"cell_angstrom": [10.5, 10.5, 30.0], "elements": "O Si Si O O Si Si O O Si O O Si O O O O O Si O O O O O O O O O Si O O Si O O O Si Si O O O Si O O O Si O O Si O O Si Si Si O Si O O O O Si O O Si Si Si O Si Si O O O O O O Hf O Hf Hf O O O O Hf Hf O Hf O O O O O O Hf Hf O O Hf Hf O O Hf O O Hf Hf O O O O Hf Hf O O Hf O O Hf O O O O O Hf O O Hf O Hf O Hf O O O O Hf O O O Hf O O O O Hf O O O O O Nb O Nb O Mo O Nb O O O O O O Mo O O Nb O Nb Nb O O O O", "tags": "01110100000101101000111101010101000000001111011110100011100101011101100111221122212122111222121122112212222111121121112212121211122222121122112111111111111111111111111111111", "positions_angstrom": [[0.079, 10.281, 7.641], [6.64, 3.055, 11.646], [7.123, 5.78, 10.804], [1.153, 3.563, 9.762], [1.404, 2.57, 7.438], [7.144, 3.581, 8.998], [5.028, 10.358, 7.006], [2.867, 2.865, 5.327], [10.083, 4.404, 7.661], [9.795, 4.608, 6.05], [2.537, 8.238, 8.41], [7.829, 1.918, 11.74], [1.362, 2.436, 5.816], [9.261, 9.224, 11.786], [3.923, -0.068, 10.884], [9.0, 10.304, 5.482], [8.008, 7.142, 10.822], [5.268, 10.115, 8.585], [1.043, 3.939, 8.237], [8.203, 4.44, 5.698], [8.605, 9.209, 9.234], [8.619, 3.124, 9.545], [10.283, 2.782, 11.762], [0.653, 8.903, 10.029], [4.459, 1.349, 6.702], [1.434, 10.127, 12.117], [0.972, 0.906, 5.426], [4.619, 8.047, 10.011], [0.024, 10.211, 6.004], [1.527, 4.726, 12.047], [4.045, 9.175, 6.473], [2.814, 0.518, 11.957], [6.815, 3.069, 7.482], [0.403, 8.743, 5.483], [2.076, 5.134, 7.842], [9.358, 0.05, 8.694], [3.682, 5.298, 8.064], [0.218, 3.483, 5.289], [10.279, 6.094, 5.6], [7.656, 1.917, 5.363], [4.355, 6.628, 10.705], [7.921, 0.332, 20.697], [5.694, 6.182, 11.44], [2.375, 2.105, 11.585], [0.621, 7.326, 6.223], [7.074, 5.208, 9.254], [5.451, 2.874, 12.687], [5.104, 9.582, 10.115], [6.587, 9.489, 10.864], [2.228, 7.192, 6.012], [0.383, 8.973, 11.629], [4.264, 2.882, 6.173], [7.805, 0.562, 6.227], [8.265, 0.832, 7.772], [9.115, 2.184, 10.779], [6.093, 2.957, 10.089], [9.345, 4.703, 16.203], [6.435, 10.212, 6.223], [4.238, 3.925, 7.431], [1.619, 6.314, 11.594], [4.31, 6.599, 7.311], [3.984, 5.466, 9.633], [3.308, 7.849, 7.021], [1.268, 3.27, 11.318], [1.148, 7.728, 9.056], [9.768, 0.914, 10.002], [7.058, 3.302, 5.911], [8.071, 8.777, 10.71], [3.166, 6.733, 11.784], [5.545, 3.432, 5.294], [0.199, 7.421, 7.807], [9.714, 6.964, 17.382], [9.028, 1.759, 18.617], [10.311, 8.497, 19.254], [4.968, 3.036, 23.202], [1.086, 3.039, 24.677], [9.026, 6.746, 19.363], [0.326, 3.606, 14.882], [6.383, 4.791, 22.72], [3.853, 4.786, 22.914], [3.528, -0.465, 24.725], [3.09, 7.147, 14.697], [7.631, 1.285, 24.303], [1.196, 4.697, 20.513], [9.105, 4.786, 22.915], [7.632, 8.284, 24.303], [7.666, 8.146, 19.264], [5.17, 3.1, 21.057], [5.16, 4.851, 19.248], [8.777, 6.534, 24.727], [6.336, 3.039, 24.675], [6.38, 1.289, 22.717], [3.732, 6.402, 19.201], [2.382, 8.283, 24.304], [2.943, 2.372, 17.537], [10.331, 2.919, 21.126], [2.382, 4.785, 24.305], [4.969, 6.536, 23.204], [2.24, -0.419, 17.72], [2.48, 3.03, 20.794], [2.382, 1.285, 24.303], [1.086, -0.461, 24.676], [2.56, 4.711, 18.968], [10.219, 3.036, 23.203], [10.218, 6.537, 23.203], [1.086, 6.54, 24.679], [1.131, 1.29, 22.719], [10.581, -0.08, 21.074], [5.33, -0.526, 21.115], [0.661, 8.505, 17.401], [6.296, 8.176, 20.6], [3.854, 8.285, 22.915], [0.529, 7.826, 15.49], [4.028, 2.504, 14.032], [8.778, -0.466, 24.726], [5.123, 6.548, 21.029], [3.909, 3.214, 19.237], [4.8, 8.203, 19.089], [3.527, 6.533, 24.727], [3.854, 1.288, 22.914], [6.036, 0.028, 18.782], [9.104, 8.286, 22.915], [8.926, 3.807, 17.9], [3.528, 3.035, 24.728], [7.641, 6.253, 20.959], [10.218, -0.463, 23.202], [4.536, -0.115, 16.955], [6.166, 1.309, 20.445], [2.633, 9.648, 20.41], [4.967, -0.464, 23.202], [6.336, -0.46, 24.676], [1.133, 4.79, 22.72], [9.104, 1.287, 22.913], [6.335, 6.539, 24.678], [1.302, 8.116, 20.532], [1.132, 8.289, 22.719], [7.456, 0.078, 16.176], [7.685, 5.095, 18.763], [7.633, 4.785, 24.304], [6.383, 8.289, 22.72], [3.882, 1.152, 19.778], [8.345, 7.208, 14.886], [8.778, 3.035, 24.727], [2.052, 1.04, 20.902], [2.0, 2.758, 14.458], [0.732, 7.501, 12.291], [2.407, 6.432, 20.804], [1.55, 5.064, 15.906], [10.598, 2.556, 16.76], [4.146, -0.554, 18.736], [5.157, 1.994, 15.589], [1.467, 1.321, 17.476], [9.513, 1.912, 14.548], [9.764, 6.493, 15.398], [4.037, 6.152, 17.155], [9.008, 1.149, 16.103], [10.229, 5.374, 14.024], [10.372, 6.541, 21.019], [4.11, 4.523, 14.666], [2.107, 7.631, 18.562], [5.747, 2.402, 18.478], [10.265, 4.735, 19.1], [3.212, 5.737, 15.608], [7.749, 2.508, 16.68], [3.565, 0.695, 13.362], [9.4, 1.375, 20.37], [0.944, 1.416, 19.248], [6.654, 4.694, 20.509], [6.042, 1.187, 16.973], [7.635, 3.025, 20.55], [10.444, -0.054, 16.756], [1.238, 6.412, 10.014], [7.488, 4.491, 11.748]]}, "run_times": ["melt and quench of 2 cells with the learned potential PET-MAD, 64 runs (173 atoms): 2,499 to 8,274 s each on 4 vCPUs (AMD EPYC, Intel Xeon).", "r²SCAN relaxation, 127 runs (173 atoms): 129 to 1,338 s each on 16 vCPUs (AMD EPYC, Intel Xeon).", "HSE06 single point, 4 runs (173 atoms): 445 to 1,099 s each on 16 vCPUs (AMD EPYC, Intel Xeon)."]}